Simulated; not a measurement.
{"formula": "Cu2FeGeS4", "space_group": "I-4", "property": "magnetic ground state among collinear orders", "method": {"name": "r²SCAN", "program": "dft", "known_error": "On insulators without a U in our tests, it told rightly whether a magnet has a net moment or is an antiferromagnet in 124 of 135, missed measured ordered moments by 0.4 μB on average, and gave an order to 9 of 22 that really have none. Its competing phases and elements may have used any of our builds. Put on one zero, their energies agreed within 0.13 meV per atom in nine of ten, but about one magnetic run in fifty ended in another state."}, "notes": ["The moments are spins alone, and a site's is that within a sphere whose radius is about 0.4 of its atom's shortest bond.", "A label such as Cu2 counts that element's sites, in the structure's order."], "caution": "Some of these results are doubtful; see the notes after them.", "structure": {"cell": {"a": 5.264, "c": 10.653}, "sites": [["Cu", "2a", 0, 0, 0], ["Cu", "2c", 0, 0.5, 0.25], ["Fe", "2b", 0, 0, 0.5], ["Ge", "2d", 0, 0.5, 0.75], ["S", "8g", 0.2485, 0.2543, 0.6264]], "relaxed_in": "r²SCAN", "starting_structure": "a calculated one from the Alexandria database"}, "values": {"magnetic_order": "antiferromagnetic", "kind_of_order_is_decided_in_this_method": true, "net_moment_μB_per_formula_unit": 0.0, "site_moments_μB": {"Cu2": [0.03, -0.03], "Fe": [3.19, -3.19], "S": [0.04, -0.04]}, "list_of_orders": [{"order": "the ground state's order (spins opposed in half of the Fe–Fe pairs at 5.26 Å and half at 6.50 Å)", "energy_meV_per_magnetic_atom": -25}, {"order": "spins opposed in none of the Fe–Fe pairs at 5.26 Å and all at 6.50 Å", "energy_meV_per_magnetic_atom": -12.1}, {"order": "spins opposed in all of the Fe–Fe pairs at 5.26 Å and half at 6.50 Å", "energy_meV_per_magnetic_atom": -5.9}, {"order": "parallel spins", "energy_meV_per_magnetic_atom": 0}]}, "ground_state": {"method": "r²SCAN", "program": "dft", "energy_above_hull_meV_per_atom": 0}, "notes_on_the_results": {"notes": ["By their coarse meshes of k-points, the list's energies can be several meV off.", "Spins are opposed in half of the Fe–Fe pairs at 5.26 Å and in half at 6.50 Å. The spins form alternating (101) layers, 4.7 Å apart.", "This is the lowest state found from five collinear starts. The list's distances and energies, per Fe, are from rougher runs with fewer k-points, on the structure relaxed from parallel spins. With the full k-points, and relaxed only where that promised a gain, this state lies 24 meV per Fe below parallel spins. Relaxing this order promised next to no gain, so its structure is the one to which the parallel start relaxed. The list leaves out the state without moments, which lies at +2192.", "Without a U, the gap in r²SCAN of a compound with moments on an open d shell can be several times too narrow."]}}